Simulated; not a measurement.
{"film": "Ir", "face": "Ir(111)", "precursor": "Ir(Me-amd)(CO)2", "co_reactants": ["H2O2"], "abbreviations": {"HMe-amd": "N,N'-dimethylacetamidine, C4H10N2", "Me-amd": "N,N'-dimethylacetamidinate, C4H9N2"}, "about": "A calculated cycle of thermal atomic layer deposition (ALD), in growth on one face of the film itself, so it says nothing of nucleation on another material. Its values are calculated, and use a measurement only where they say so. The precursor and the process may never have been tried, and volatility wasn't calculated. * marks an adsorbed species, (g) a gas and (s) a solid. Formulas show which atoms are joined, and no multiple bonds.", "caveat": "In rev-vdW-DF2's tests of this slab with Cl, CO and an adatom, a finer k-mesh than the energies' moved an energy of adsorption by up to 0.02 eV (1.0%), a wider cell (where the site was the same) by 0.05 eV (2.3%), and more held layers by 0.06 eV (2.9%), where the percentages are of those energies' mean size.", "series": ["Thermal ALD on Ir(111) with H2O2, in which the metal's precursor changes", "Thermal ALD on Ir(111) from Ir(Me-amd)(CO)2, in which the co-reactant changes", "Thermal ALD from Ir(Me-amd)(CO)2 and H2O2, in which the film or its face changes"], "conditions": "Ir(Me-amd)(CO)2 at 10 Pa for 2 s, then H2O2 at 100 Pa for 10 s, each followed by 5 s in vacuum.", "method": {"slab": "The slab was cut from the crystal at rev-vdW-DF2's lattice (a = 3.859 Å), and is 11.1 Å thick, with its lowest 67% of atoms held.", "dft": "Plane-wave PAW DFT in our DFT code. Each adsorbed fragment and each step was calculated alone on a slab about 11 to 14 Å wide. Learned potentials proposed poses and paths, and rev-vdW-DF2 gave the structures and the adsorbates' harmonic vibrations. r²SCAN+rVV10, optB88-vdW and RPBE are single points on those. optB88-vdW is close kin to rev-vdW-DF2, so their agreement shows little. RPBE has no dispersion, and can leave a molecule unbound on those structures, which acts as a false barrier to its landing, so its kinetics means little for bulky precursors.", "network": "The steps were listed by rule: the loss of each ligand, the scissions of small fragments, chosen transfers of H and of ligands, and the ways to volatile products. A step outside that list may be faster. A metal complex or silane that any of our cycles doses is taken only in the pose in which it lands, even where a step makes it on the face. Some have a form that is lower by 0.2 to about 2 eV, so such a step can be far too slow. A larger ligand breaks down only by the one or two routes that a rough search with the learned potential PET-MAD found easiest, and takes H in one order. That choice matters: for one Ru precursor, adding other cycles' carbon fragments cut the growth 7 to 600 times, and the precursor's own deposition thousands of times.", "rates": "Harmonic transition-state theory, on the adsorbates' own modes less a saddle's lowest, with those under 50 cm⁻¹ raised to that, and ideal gases with their full entropy. There's no tunnelling, and equivalent paths count once. Diffusion and a molecule's landing in its adsorbed state are assumed to have no barrier. An atom joins or leaves a solid, with no barrier, as a bare adatom. On a flat face a lone one usually lies well above the solid, so the last ligand may leave more easily at a real step or island. A metal atom can also do so with one of the face's O, as at a kink, and in a further run with one halogen. Either can give etching, which may or may not be real. Where DFT's layers of a compound film's own elements, or of Al or Zn, gather into islands, atoms also pass straight between those and the solids, which can speed etching as well as growth, though a step's values are a lone adatom's. Other atoms first have to leave theirs.", "simulation": "Our own mean-field rate equations, with 15 sites a nm² and nothing fitted to measurements, ran from the clean face for up to 100 cycles. Residues can go on building up for thousands, so even a growth that isn't marked as still changing may later fall, or stop. By-products never return, one with a metal, Si or B but no C or H leaves no faster than its vapour pressure in that functional allows (where it isn't also a reactant, and the calculated solids and 100 Pa of O2 can make it up; RPBE's is often many powers of ten above the others', and can give false etching), and the face keeps its structure. In a cycle, residues stay on top and block the face, and a solid that their chemical potentials favour is only noted. The precursor was also run by itself, on the steps that all its cycles on this face share, and once more with its metal's carbides, nitrides, oxides and phosphides free to grow and one atomic layer of the film within reach. Any carbon of its own can also become graphite, with no barrier, in a third such run, and in no other. In those three its own O, and its N except on a nitride, are crowded as its other fragments are. No other solid has a surface of its own, so the model can miss the growth of an oxide that ends a real window. The cycles ended sooner only where they repeated exactly, or were very slow to integrate. Any others are marked as still changing if their deposit varied by over 5% plus 0.005 atoms a nm² in the last 30, unless they swing. A swing's mean can depend on the time steps. Bare foreign adatoms that are under 1e-20 a site name no solid, unless the face also holds islands of them, or bare carbon chains.", "crowding": "A fragment's binding weakens as in DFT's layers of it, or of one with the same two or more atoms other than H, and steeply beyond the densest, which a small cell can make too sharp for a large ligand. Any other, and NH3, is raised by the layer's spreading pressure times its van der Waals footprint, and if it's volatile by at most its binding. Any attraction in DFT's layers is left out, unless single atoms gather into islands. A gas with a calculated vapour pressure counts as volatile above 1e-4 Pa, a sharp switch that can itself start or stop the growth. Only this cycle's own layers lend their curves, so another cycle on this face may crowd the same fragment differently. A molecule that may lie on top of the layer takes almost no room, so one that evaporates slowly can pile up past a layer. A metal complex's saddle is raised as its reactants are, and any other by the mean of its two sides. There are no hydrogen bonds between unlike species, so NH3 and H2O are hindered too much. In 5678 of our rev-vdW-DF2 calculations of a fragment or a saddle in a layer of another, made after this rule was chosen, the mean rise was 0.52 eV, and 0.80 eV by this rule, whose mean error was 0.50 eV (77% of the rises' mean size). 40% of those layers were of O, CO, Cl or F, and 75% on pure metals. A full layer can jam, since a step's products need their whole size in it, which can give a false lack of growth. Growth can be very sensitive to those sizes: making one residue 7% smaller cut one cycle's a hundredfold, and giving fragments that differ only in H their own sizes, in place of one, moved some onsets by over 200 K, in several functionals alike. The model also assumes that H crowds only H, that bare metal atoms crowd only each other, that a co-reactant's own O, N, halogen, Si, B, Al or Zn species crowd only each other (but for O beside a halide or oxide precursor), and that all the rest crowd each other. In DFT's layers those groups do crowd each other. The assumption stands in for a real layer's defects and for reactions on top of it, so the groups' amounts can add up to more than a real face holds. One further run has a single group. Where a layer was calculated in two cells, and its lone fragment binds more strongly in the wider one than in the narrower, that gain is left out, as is any smaller repulsion."}, "checks_against_measurements": ["This model missed our pass mark against published processes (70% of each outcome right, and temperatures within 50 K, better than guessing their median and 75% in order). So did an earlier version, whose cases guided its changes. It ran at its own doses, on flat faces, and is fitted to no case, but wasn't built blind to any. Growth counted, self-limited or not, at any temperature that the paper tried, unless one foreign solid stayed favoured. The figures are rev-vdW-DF2's. Its new cases are too few for a pass. Of 6 processes that grew the metal, it grew it in 3, but all of those are just old cases with one more dose. In 6 that grew an oxide or a nitride, it grew no metal, but nothing else either. For 7 precursors, its temperatures of decomposition were a mean 219 K from the published ones (42% of the absolute temperature; +162 K with its sign), or 120 K (23%; +40 K) if their carbon can become graphite, against 85 K for guessing their median. Many of the published ones are only upper bounds, and one is disputed. On the old cases, which are no test of the changes, it grew the metal in 19 of the 24 that did (RPBE in 4, and rev-vdW-DF2 in 2 if every adsorbate crowds every other), and wrongly in 3 of the 11 that didn't. It was off by 78 K (16%; +58 K) in 18 lowest reported temperatures of growth, against 47 K for guessing, and by 267 K (50%; +255 K) in 8 of decomposition, or 126 K (24%; +37 K) with graphite, against 86 K. Temperatures outside 50 to 650 °C count as those ends, and without graphite 9 of the 15 precursors didn't decompose below 650 °C. Most of the processes that grew the metal burn the ligands of Ru, Rh or Ir, and none confirms the model's growth from a chloride, or of a silicide or an aluminide.", "Against the tabulated enthalpies of 26 whole reactions of 12 precursors (halides, carbonyls and RuO₄), for each molecule of precursor, the mean absolute error was 1.57 eV (47% of the mean size) in rev-vdW-DF2, 1.59 (47%) in r²SCAN+rVV10, 1.94 (57%) in optB88-vdW and 1.76 (52%) in RPBE. Every one was too far uphill in every method, so the methods' spread doesn't show this error. VASP repeated three of them in all but RPBE, and was a further 0.05 to 0.36 eV uphill (2% to 13% of the error). In rev-vdW-DF2, 93 differences between them of over 0.3 eV (5.1 on average) were 15% off, and 95% had the right sign. So rev-vdW-DF2 missed our pass mark (0.5 eV and 15%). For 3 that burn two precursors' ligands, the mean absolute error was 5.53 eV (8.9% of the mean size) in rev-vdW-DF2, 4.46 (7.1%) in r²SCAN+rVV10, 5.67 (9.1%) in optB88-vdW and 4.88 (7.8%) in RPBE. So rev-vdW-DF2 missed our pass mark (the same).", "Against 15 barriers of small molecules on Ru, Rh, Ir and NiAl, derived from measurements (three are those of functionals that match molecular beams, one of them RPBE), the mean absolute error was 0.41 eV (46% of the mean size) in rev-vdW-DF2, 0.50 (55%) in r²SCAN+rVV10, 0.35 (39%) in optB88-vdW and 0.16 (18%) in RPBE. On average rev-vdW-DF2 put the 7 from the gas 0.56 eV (77%) too low, the 5 splittings on the surface 0.29 eV (31%) too low and the 3 recombinations 0.28 eV (22%) too high. In rev-vdW-DF2, 29 differences between them of over 0.2 eV (0.87 on average) were 58% off, and 86% had the right sign. So rev-vdW-DF2 missed our pass mark (0.2 eV and 25%, with differences under 50% off and 85% right in sign). RPBE met it. Trends between faces are barely tested. No measured case had a halogen, a precursor or a large ligand, or was on Mo or a silicide.", "Against 9 binding energies of H, O and small molecules on Ru, Rh and Ir, derived from measurements, the mean absolute error was 0.33 eV (29% of the mean size) in rev-vdW-DF2, 0.49 (43%) in r²SCAN+rVV10, 0.33 (29%) in optB88-vdW and 0.29 (25%) in RPBE. In rev-vdW-DF2, all of them were too strong. RPBE's error is mostly that of NH₃ and two alkanes, which it binds too weakly or not at all. In rev-vdW-DF2, 7 differences between them of over 0.2 eV (0.61 on average) were 25% off, and 100% had the right sign. So rev-vdW-DF2 missed our pass mark (0.2 eV and 25%, with differences under 50% off and 85% right in sign). Trends between faces are barely tested. No measured case had a halogen, a precursor or a large ligand, or was on Mo or a compound."], "this_network": {"fragments": 103, "steps": {"with a saddle": 189, "with no saddle on their lowest proposed path": 2, "with an estimated top": 2, "left out for want of a value": 2}, "layers": 17, "left_out": ["CH3CH* + O* → CH3C* + OH*", "OOH* → O2* + H*"]}, "how_steps_are_given": "Each functional's list is the reaction energy and the barrier (electronic, in eV), and log10 of the rate constant per second at 200, 300 and 400 °C. All are for the bare face, and count from reactants that lie apart, so crowding changes them. A rate is the constant times each reactant's coverage, and a landing's is for one site at its dose's pressure. The bonds and the prefactor are rev-vdW-DF2's, and the prefactor goes with the electronic barrier at 300 °C. The lists of fastest steps rank only scissions, chosen transfers and desorption, and not additions or most other reverse steps, which may be faster.", "cycle": {"simulation": "rev-vdW-DF2's at 275 °C", "outcome": "self-limited growth", "its last cycle's balance for each Ir atom, to two figures, without traces but with side reactions, which an endless supply of gas can make huge": "Ir(Me-amd)(CO)2(g) + 1.7 H2O2(g) → Ir(s) + 0.44 CH3NC(CH3)NCH2(g) + 0.56 CH3CN(g) + 0.69 CO2(g) + 0.54 HCN(g) + 1.9 CO(g) + 1.5 H2(g) + 0.12 O2(g) + 1.8 H2O(g)", "doubt": "For its gases to leave at 275 °C, the model's crowding has to weaken their binding: CH3NC(CH3)NCH2's by at least 1.0 eV. On a real face they may stay, or react in another way.", "route": "One closed route along that cycle's net flows, for one unit of Ir. Others run beside it, so its net reaction needn't be the balance.", "net": {"reaction": "Ir(Me-amd)(CO)2(g) + 1/2 H2O2(g) → Ir(s) + CH3NC(CH3)NCH2(g) + 2 CO(g) + H2O(g)", "electronic energy, and free energy at 200, 300 and 400 °C with each gas at 1 bar, in eV": {"rev-vdW-DF2": [0.83, -1.05, -1.4, -1.74], "r²SCAN+rVV10": [0.91, -0.98, -1.32, -1.67], "optB88-vdW": [0.85, -1.03, -1.38, -1.72], "RPBE": [0.79, -1.1, -1.45, -1.79]}, "agreement": "The functionals agree on the sign at 300 °C, where they differ by up to 0.13 eV, or 9% of its mean size.", "by_other_methods": {"about": "Enthalpy at 298 K, partly from measurement. The gases and the solid's free atoms are in each method, in Gaussians, with rev-vdW-DF2's vibrations. The atoms condense by their elements' measured enthalpies of sublimation (CRC Handbook, 2000), and a compound forms from its elements in rev-vdW-DF2. It has no spin–orbit coupling, whose lowering of a heavy atom would put deposition further downhill. No rate or simulation uses it. Against the tabulated enthalpies of 12 reductions of gaseous halides and oxides by H₂, the mean absolute error was 0.46 eV (20% of the mean size) in ωB97M-V, 0.55 (23%) in ωB97M(2) and 0.35 (15%) in CCSD(T). So ωB97M-V missed our pass mark (0.5 eV and 15%). On the 26 reactions by which the slabs' methods were checked, the mean absolute error was 0.72 eV (21% of the mean size) in ωB97M-V, 0.85 (25%) in ωB97M(2) and 0.32 (9.4%) in CCSD(T). On the 3 that burn ligands, the mean absolute error was 1.68 eV (2.7% of the mean size) in ωB97M-V, 1.68 (2.7%) in ωB97M(2) and 0.32 (2.1%) in CCSD(T) (on the 1 that gave a value). No scored case had Rh or Ir.", "enthalpy_at_25_°C_eV": {"CCSD(T)": 0.19, "ωB97M-V": -0.09, "ωB97M(2)": 0.71}}}, "doses": [{"dose": "Ir(Me-amd)(CO)2", "sum": "Ir(Me-amd)(CO)2(g) + 1/2 O* → Ir(s) + CH3NC(CH3)NCH2(g) + 2 CO(g) + 1/2 H2O(g)", "steps": [{"step": "Ir(Me-amd)(CO)2(g) → Ir(Me-amd)(CO)2*", "rev-vdW-DF2": [-3.39, 0.0, 3.6, 3.6, 3.6], "r²SCAN+rVV10": [-3.96, 0.0, 3.6, 3.6, 3.6], "optB88-vdW": [-3.36, 0.0, 3.6, 3.6, 3.6], "RPBE": [-1.46, 0.0, 3.6, 3.6, 3.6]}, {"step": "Ir(Me-amd)(CO)2* → Ir(CO)2* + Me-amd*", "note": "Its top is the highest of several saddles.", "rev-vdW-DF2": [-0.12, 0.31, 7.0, 7.6, 8.0], "r²SCAN+rVV10": [-0.17, 0.24, 7.7, 8.2, 8.5], "optB88-vdW": [-0.16, 0.33, 6.8, 7.4, 7.9], "RPBE": [-0.07, 0.81, 1.7, 3.2, 4.3], "bonds_at_the_saddle": "Ir–N 2.21 Å", "log10_prefactor": 10.3}, {"step": "Me-amd* → CH3NC(CH3)NCH2* + H*", "rev-vdW-DF2": [-0.35, 0.68, 7.0, 8.0, 8.8], "r²SCAN+rVV10": [-0.44, 0.63, 7.5, 8.5, 9.2], "optB88-vdW": [-0.25, 0.82, 5.5, 6.8, 7.7], "RPBE": [-0.11, 0.92, 4.4, 5.9, 7.0], "bonds_at_the_saddle": "C–H 1.41 Å", "log10_prefactor": 14.0}, {"step": "CH3NC(CH3)NCH2* → CH3NC(CH3)NCH2(g)", "rev-vdW-DF2": [3.32, 3.32, -14.9, -9.0, -4.8], "r²SCAN+rVV10": [3.77, 3.77, -19.8, -13.0, -8.2], "optB88-vdW": [3.23, 3.23, -13.9, -8.1, -4.1], "RPBE": [1.62, 1.62, 3.2, 6.0, 8.0], "log10_prefactor": 20.2}, {"step": "Ir(CO)2* → Ir(CO)* + CO*", "rev-vdW-DF2": [-0.04, 0.29, 9.3, 9.8, 10.2], "r²SCAN+rVV10": [-0.11, 0.22, 10.0, 10.4, 10.7], "optB88-vdW": [-0.03, 0.3, 9.2, 9.7, 10.1], "RPBE": [0.04, 0.43, 7.8, 8.6, 9.2], "bonds_at_the_saddle": "Ir–C 2.98 Å", "log10_prefactor": 12.4}, {"step": "Ir(CO)* → Ir* + CO*", "rev-vdW-DF2": [0.11, 0.48, 7.4, 8.2, 8.8], "r²SCAN+rVV10": [0.08, 0.45, 7.6, 8.4, 9.0], "optB88-vdW": [0.12, 0.52, 6.9, 7.9, 8.5], "RPBE": [0.26, 0.73, 4.7, 6.0, 7.0], "bonds_at_the_saddle": "Ir–C 2.27 Å", "log10_prefactor": 12.4}, {"step": "CO* → CO(g)", "times": "2", "rev-vdW-DF2": [2.18, 2.18, -6.5, -2.7, 0.0], "r²SCAN+rVV10": [2.43, 2.43, -9.2, -4.8, -1.8], "optB88-vdW": [2.13, 2.13, -6.0, -2.3, 0.4], "RPBE": [1.8, 1.8, -2.5, 0.7, 2.9], "log10_prefactor": 16.5}, {"step": "Ir* → Ir(s)", "reaction_energy_eV": {"rev-vdW-DF2": -1.83, "r²SCAN+rVV10": -1.93, "optB88-vdW": -1.73, "RPBE": -1.72}}, {"step": "H* + O* → OH*", "rev-vdW-DF2": [0.26, 1.18, 1.0, 3.1, 4.6], "r²SCAN+rVV10": [0.29, 1.33, -0.6, 1.8, 3.5], "optB88-vdW": [0.25, 1.21, 0.7, 2.9, 4.4], "RPBE": [0.2, 1.17, 1.1, 3.2, 4.7], "bonds_at_the_saddle": "O–H 1.43 Å", "log10_prefactor": 13.5}, {"step": "2 OH* → H2O* + O*", "times": "1/2", "rev-vdW-DF2": [-0.49, 0.0, 13.0, 13.1, 13.1], "r²SCAN+rVV10": [-0.47, 0.0, 13.0, 13.1, 13.1], "optB88-vdW": [-0.48, 0.0, 13.0, 13.1, 13.1], "RPBE": [-0.58, 0.0, 13.0, 13.1, 13.1], "bonds_at_the_saddle": "O–H 1.23 Å, H–O 1.20 Å", "log10_prefactor": 13.1}, {"step": "H2O* → H2O(g)", "times": "1/2", "rev-vdW-DF2": [0.53, 0.53, 10.0, 10.8, 11.3], "r²SCAN+rVV10": [0.7, 0.7, 8.2, 9.3, 10.1], "optB88-vdW": [0.52, 0.52, 10.1, 10.9, 11.4], "RPBE": [0.08, 0.08, 13.0, 13.1, 13.1], "log10_prefactor": 15.5}]}, {"dose": "H2O2", "sum": "1/2 H2O2(g) → 1/2 H2O(g) + 1/2 O*", "steps": [{"step": "H2O2(g) → H2O2*", "times": "1/2", "rev-vdW-DF2": [-0.66, 0.0, 5.1, 5.1, 5.1], "r²SCAN+rVV10": [-0.84, 0.0, 5.1, 5.1, 5.1], "optB88-vdW": [-0.66, 0.0, 5.1, 5.1, 5.1], "RPBE": [-0.08, 0.0, 2.8, 2.9, 2.9]}, {"step": "H2O2* → 2 OH*", "times": "1/2", "rev-vdW-DF2": [-2.38, 0.07, 12.1, 12.3, 12.4], "r²SCAN+rVV10": [-2.59, 0.11, 11.8, 12.0, 12.1], "optB88-vdW": [-2.38, 0.07, 12.2, 12.3, 12.4], "RPBE": [-2.07, 0.14, 11.4, 11.7, 11.8], "bonds_at_the_saddle": "O–O 1.58 Å", "log10_prefactor": 12.9}, {"step": "2 OH* → H2O* + O*", "times": "1/2", "values": "as above"}, {"step": "H2O* → H2O(g)", "times": "1/2", "values": "as above"}]}]}, "competing_reactions": {"fastest_steps_of_each_reactant_and_ligand": {"Ir(Me-amd)(CO)2*": [{"step": "Ir(Me-amd)(CO)2* → Ir(Me-amd)(CO)* + CO*", "rev-vdW-DF2": [-0.36, 0.07, 8.9, 9.0, 9.0], "r²SCAN+rVV10": [-0.52, 0.0, 10.0, 9.9, 9.8], "optB88-vdW": [-0.37, 0.14, 8.1, 8.3, 8.4], "RPBE": [0.11, 0.82, 0.9, 2.3, 3.4], "bonds_at_the_saddle": "Ir–C 2.39 Å", "log10_prefactor": 9.5}, {"step": "Ir(Me-amd)(CO)2* → Ir(CO)2* + Me-amd*", "values": "as above"}, {"step": "Ir(Me-amd)(CO)2* → Ir(CH3NC(CH3)NCH2)(CO)2* + H*", "rev-vdW-DF2": [-0.35, 0.47, 6.1, 6.7, 7.1], "r²SCAN+rVV10": [-0.49, 0.4, 6.9, 7.3, 7.6], "optB88-vdW": [-0.21, 0.52, 5.6, 6.3, 6.8], "RPBE": [0.4, 1.27, -2.5, -0.4, 1.1], "bonds_at_the_saddle": "C–H 1.64 Å", "log10_prefactor": 10.8}, {"step": "Ir(Me-amd)(CO)2* → Ir(Me-amd)(CO)2(g)", "rev-vdW-DF2": [3.39, 3.39, -16.7, -10.5, -6.2], "r²SCAN+rVV10": [3.96, 3.96, -22.7, -15.5, -10.4], "optB88-vdW": [3.36, 3.36, -16.3, -10.2, -6.0], "RPBE": [1.46, 1.46, 3.9, 6.5, 8.3], "log10_prefactor": 19.3}], "H2O2*": [{"step": "H2O2* → 2 OH*", "values": "as above"}, {"step": "Me-amd* + H2O2* → HMe-amd* + OOH*", "rev-vdW-DF2": [0.1, 0.1, 10.4, 10.6, 10.8], "r²SCAN+rVV10": [0.11, 0.11, 10.3, 10.5, 10.7], "optB88-vdW": [0.14, 0.14, 9.9, 10.2, 10.5], "RPBE": [0.45, 0.45, 6.6, 7.5, 8.1], "bonds_at_the_saddle": "O–H 1.22 Å, N–H 1.29 Å", "log10_prefactor": 11.5}, {"step": "H2O2* → H2O2(g)", "rev-vdW-DF2": [0.66, 0.66, 9.1, 10.2, 10.9], "r²SCAN+rVV10": [0.84, 0.84, 7.1, 8.6, 9.5], "optB88-vdW": [0.66, 0.66, 9.0, 10.1, 10.9], "RPBE": [0.08, 0.08, 13.0, 13.1, 13.1], "log10_prefactor": 16.0}], "Me-amd*": [{"step": "Me-amd* + H2O2* → HMe-amd* + OOH*", "values": "as above"}, {"step": "Me-amd* → CH3NC(CH3)NCH2* + H*", "values": "as above"}, {"step": "Me-amd* + O* → CH3NC(CH3)NCH2* + OH*", "rev-vdW-DF2": [-0.09, 1.26, 0.3, 2.4, 3.9], "r²SCAN+rVV10": [-0.15, 1.33, -0.5, 1.8, 3.4], "optB88-vdW": [0.0, 1.31, -0.3, 2.0, 3.5], "RPBE": [0.09, 1.38, -1.0, 1.3, 3.0], "bonds_at_the_saddle": "C–H 1.53 Å, H–O 1.10 Å", "log10_prefactor": 13.5}], "CO*": [{"step": "CO* → CO(g)", "values": "as above"}, {"step": "CO* → C* + O*", "rev-vdW-DF2": [1.25, 3.12, -20.5, -14.8, -10.8], "r²SCAN+rVV10": [1.18, 3.24, -21.8, -15.9, -11.8], "optB88-vdW": [1.36, 3.23, -21.7, -15.8, -11.7], "RPBE": [1.66, 3.49, -24.5, -18.1, -13.6], "bonds_at_the_saddle": "C–O 1.82 Å", "log10_prefactor": 12.6}]}, "the_precursor_alone": {"about": "One dose and purge of the precursor on the clean face at 400 °C, in rev-vdW-DF2's simulation.", "gases_given_off_less_taken_up_per_nm2": {"CO(g)": 350, "Ir(Me-amd)(CO)2(g)": -180, "H2(g)": 150, "CH3NC(CH3)NCH2(g)": 140, "HCN(g)": 39, "CH3CN(g)": 38, "C2H2(g)": 16}, "left_on_each_nm2": {"C*": 3.0, "CH*": 1.3, "C2*": 1.0, "CHC*": 0.31}, "one_of_its_routes": "Ir(Me-amd)(CO)2(g) → Ir(s) + CH3NC(CH3)NCH2(g) + 2 CO(g) + 1/2 H2(g)", "steps": [{"step": "Ir(Me-amd)(CO)2(g) → Ir(Me-amd)(CO)2*", "values": "as above"}, {"step": "Ir(Me-amd)(CO)2* → Ir(Me-amd)(CO)* + CO*", "values": "as above"}, {"step": "Ir(Me-amd)(CO)* → Ir(Me-amd)* + CO*", "rev-vdW-DF2": [0.04, 0.57, 8.9, 9.9, 10.7], "r²SCAN+rVV10": [0.1, 0.67, 7.8, 9.1, 10.0], "optB88-vdW": [0.02, 0.54, 9.3, 10.3, 11.0], "RPBE": [-0.7, 0.0, 13.0, 13.1, 13.1], "bonds_at_the_saddle": "Ir–C 2.47 Å", "log10_prefactor": 15.0}, {"step": "Ir(Me-amd)* → Ir* + Me-amd*", "rev-vdW-DF2": [0.26, 0.58, 4.8, 5.9, 6.6], "r²SCAN+rVV10": [0.22, 0.55, 5.0, 6.0, 6.8], "optB88-vdW": [0.27, 0.55, 5.0, 6.0, 6.8], "RPBE": [0.82, 1.25, -2.4, -0.1, 1.6], "bonds_at_the_saddle": "Ir–N 2.60 Å", "log10_prefactor": 10.9}, {"step": "Me-amd* → CH3NC(CH3)NCH2* + H*", "values": "as above"}, {"step": "CH3NC(CH3)NCH2* → CH3NC(CH3)NCH2(g)", "values": "as above"}, {"step": "CO* → CO(g)", "times": "2", "values": "as above"}, {"step": "2 H* → H2*", "times": "1/2", "rev-vdW-DF2": [0.96, 1.01, 4.0, 6.0, 7.3], "r²SCAN+rVV10": [1.18, 1.19, 2.2, 4.4, 6.0], "optB88-vdW": [0.88, 0.95, 4.7, 6.5, 7.8], "RPBE": [0.77, 0.93, 4.9, 6.7, 7.9], "bonds_at_the_saddle": "H–H 0.76 Å", "log10_prefactor": 14.9}, {"step": "H2* → H2(g)", "times": "1/2", "rev-vdW-DF2": [0.05, 0.05, 11.1, 11.0, 11.0], "r²SCAN+rVV10": [0.06, 0.06, 11.0, 10.9, 10.9], "optB88-vdW": [0.06, 0.06, 11.0, 10.9, 10.9], "RPBE": [-0.02, 0.0, 11.8, 11.6, 11.5], "log10_prefactor": 11.4}, {"step": "Ir* → Ir(s)", "values": "as above"}]}, "by_thermodynamics": {"about": "Each reactant's most favourable overall reaction by itself or with the film, whatever its rate, among the calculated solids and this network's gases, by rev-vdW-DF2's free energy at 300 °C.", "Ir(Me-amd)(CO)2": {"reaction": "Ir(Me-amd)(CO)2(g) → Ir(s) + 11/4 C(s) + CO2(g) + N2(g) + 9/4 CH4(g)", "electronic energy, and free energy at 200, 300 and 400 °C with each gas at 1 bar, in eV": {"rev-vdW-DF2": [-2.71, -4.66, -5.02, -5.37], "r²SCAN+rVV10": [-2.84, -4.79, -5.15, -5.5], "optB88-vdW": [-2.67, -4.62, -4.98, -5.33], "RPBE": [-2.54, -4.49, -4.85, -5.2]}, "agreement": "The functionals agree on the sign at 300 °C, where they differ by up to 0.30 eV, or 6% of its mean size."}, "H2O2": {"reaction": "1/2 Ir(s) + H2O2(g) → 1/2 IrO2(s) + H2O(g)", "electronic energy, and free energy at 200, 300 and 400 °C with each gas at 1 bar, in eV": {"rev-vdW-DF2": [-2.42, -2.28, -2.25, -2.22], "r²SCAN+rVV10": [-2.63, -2.5, -2.47, -2.43], "optB88-vdW": [-2.54, -2.4, -2.37, -2.34], "RPBE": [-2.03, -1.9, -1.87, -1.83]}, "agreement": "The functionals agree on the sign at 300 °C, where they differ by up to 0.60 eV, or 27% of its mean size."}}, "decomposition_in_the_gas": {"method": "Single points in Gaussian bases in our DFT code, on PBE0-D3(BJ) structures, for the single steps that a search with the learned potential OrbMol-v2 found likeliest. Saddles have transition-state theory's rates, and bonds that break without one a ceiling, from rejoining at every collision. The rates are for 10 Pa of the vapour in 100 Pa of N2, and are forward ones alone, so less is lost where the products rejoin. Surfaces, chains and routes of several steps aren't counted, and can be far faster. Against 5 measured rates of silanes' and aluminium alkyls' eliminations at high pressure, the rates were off by a mean factor of 18.1 in ωB97M-V, 19.8 in PBE0-D3(BJ) and 86.0 in r²SCAN-D4. As free-energy barriers, in ωB97M-V, 8 differences between them of over 0.2 eV (0.68 on average) were 29% off, and 100% had the right sign. So ωB97M-V missed our pass mark (tenfold, with differences under 50% off and 85% right in sign). No transition metal's rate was checked, nor the slowing at low pressure. These rates aren't in the simulation.", "Ir(Me-amd)(CO)2": {"fastest_at_400_°C": "Ir(Me-amd)(CO)2 → Ir(Me-amd)(CO) + CO", "log10 of a ceiling on the calculated channels' forward rate per second at 200, 300 and 400 °C": {"ωB97M-V": [-10.6, -5.5, -1.9], "PBE0-D3(BJ)": [-13.8, -8.2, -4.2], "r²SCAN-D4": [-14.9, -9.1, -5.0], "ωB97M(2)": [-12.5, -7.1, -3.3], "CCSD(T)": [-11.4, -6.2, -2.5]}}, "H2O2": {"fastest_at_400_°C": "H2O2 → 2 OH", "doubts": ["The total lacks H2O2 → H2 + O2, which has no rate but may be faster."], "log10 of a ceiling on the calculated channels' forward rate per second at 200, 300 and 400 °C": {"ωB97M-V": [-11.9, -8.1, -5.5], "PBE0-D3(BJ)": [-11.1, -7.5, -4.9], "r²SCAN-D4": [-10.5, -7.0, -4.5], "ωB97M(2)": [-12.1, -8.3, -5.6], "CCSD(T)": [-11.5, -7.8, -5.2]}}}}, "simulated_growth": {"about": "Simulated every 25 °C. Growth is the metal's atoms a nm² in the last cycle, and counts from 0.15. It's unlimited, as in chemical vapour deposition, if it's over 30 or if a dose of the precursor by itself still deposits over a quarter as much after 200 to 1,900 s of it, on the shared steps, which lack any traps or routes that this cycle's add. That deposit may then still be changing, by tenfold or more. What one reactant deposits otherwise is named at about that share, and etching is a net loss of the metal. Such rates assume an endless supply of gas. Self-limited growth needn't be saturated, since the cycle may clear the residues that stop a reactant by itself. A window is where growth is self-limited, the metal's share of the deposit is within 9 at.% of the film's, the precursor doesn't go on depositing with its residues, and no foreign solid is named. One is named only if it's favoured at the end of every dose (in unlimited growth, of the precursor's), among the elements and the incomplete set of compounds, nearly all binary, that were calculated. The face also has to hold over one atom a nm² of each of its foreign elements, even if only in whole ligands, so a solid may be favoured within a window too. Of several, the one that gains most for each of its atoms is named, though another may be more stable. Wherever growth passed those tests as self-limited, up to five cycles were also run with the precursor's dose 100 times as long, and likewise with that of any co-reactant with Al or Zn. The precursor's part of a deposit is its metal, and that co-reactant's is all the rest. Unless that part was then under 4.5 atoms a nm², or under 7.5 times the usual growth, whole runs followed with the dose 10 and 100 times as long, and one that swings gives its mean. A rise from one length to the next is steep if each usual dose's length adds over 0.15 atoms a nm², and over a quarter of the usual growth. Growth doesn't count as self-limited where that part passes 45 atoms a nm² (80 for the precursor on a metal, with a co-reactant of Si or B, or with one of Al or Zn where the precursor alone deposits under 0.15) with or after a steep rise, even if it then levels off. Where the hundredfold dose gave under 45, but over 13.5 and over 22.5 times the usual growth, a dose 1,000 times as long was run too, which counts only if its own rise is steep. All those runs start from the clean face, which a longer dose can poison sooner, so a rise can be missed. The amounts are given up to 400 °C, and not for the further runs. All four functionals put every checked deposition from a halide, a carbonyl or RuO4 too far uphill, by about half of its enthalpy's mean size, so a lack of growth, or etching, may be false even where they agree.", "doubt": "The precursor's carbon has no sink in the model's main runs, so any that stays shuts the face, and limits the growth by assumption. A lack of deposition by the precursor alone, or a window's upper end, is therefore no sign that it's stable. In the other limit, if its carbon can also become graphite with no barrier, which may be too easy, the precursor alone first goes on depositing at 175 °C in rev-vdW-DF2. Only bare C atoms and chains become graphite, so any other fragments can jam the face, and delay that by over 100 K. IrO2 or IrO3 leaves as fast as its vapour pressure in the model allows at 325 to 600 and 650 °C in rev-vdW-DF2; 500 to 650 °C in r²SCAN+rVV10; 325 to 650 °C in optB88-vdW. That rate is an upper bound, and the pressure can be several powers of ten off, so any etching, onset or end of growth there is unsure. Up to 400 °C the film is etched as IrO3 in only some functionals (125 to 400 °C in RPBE), so that may be their error. At 125 °C that gas's vapour pressure is about 1e-15 Pa in rev-vdW-DF2, 1e-22 Pa in r²SCAN+rVV10, 1e-16 Pa in optB88-vdW and 1e4 Pa in RPBE. Whether rev-vdW-DF2 has a window rests on which adsorbates are assumed to crowd each other.", "rev-vdW-DF2": {"outcomes": {"50 to 150 °C": "no growth of Ir, with solid C favoured", "175 °C": "no growth of Ir, with solid IrO2 favoured", "200 °C": "self-limited growth, with solid C favoured", "225 to 300 °C": "self-limited growth", "325 to 650 °C": "unlimited growth, with solid C favoured"}, "°C": [100, 150, 200, 250, 300, 350, 400], "Ir in a cycle": [0.1, 0.033, 3.2, 9.2, 27, 45, 170], "Ir from the precursor alone, with no sink for its carbon": [0.025, 0.022, 0.056, 0.21, 2.4, 26, 170], "Ir from the precursor alone, if its residues can form solids, and its carbon graphite, with no barrier": [0.025, 0.026, 0.55, 5.0, 35, 300, 1600], "atoms a nm² in a cycle with longer doses of Ir(Me-amd)(CO)2": {"200 °C": {"times as long": [1, 10, 100], "Ir": [3.2, 11, 41]}, "225 °C": {"times as long": [1, 10, 100], "Ir": [6.0, 18, 57]}, "300 °C": {"times as long": [1, 10, 100], "Ir": [27, 50, 230]}}, "still_changing_in_the_last_cycle": "125 to 175 °C", "earlier_cycles_that_did_grow_where_the_last_doesn't,_if_ten_or_more": {"125 °C": 56, "150 °C": 28, "175 °C": 14}, "C left in broken ligands by its first dose": [7.5, 12, 14, 8.9, 11, 11, 7.0], "at_175_°C_where_the_cycles_give_no_growth": {"left_on_each_nm2": {"O*": 12, "CN*": 7.6, "CH3C(O)NC*": 0.053}, "most_limiting_step": "Ir(Me-amd)(CO)2* → Ir(CH3NC(CH3)NCH2)(CO)2* + H*, in the dose and purge of Ir(Me-amd)(CO)2. Its barrier on the bare face is 0.47 eV. Made ten times faster both ways, it raises the growth a few cycles later from 0.038 to 0.33, the most of 14 tried that pile up no residue. Over the last 20 of 200 more cycles the mean growth is 0.24 with that haste, and 0.023 without."}}, "r²SCAN+rVV10": {"outcomes": {"50 to 175 °C": "no growth of Ir, with solid C favoured", "200 °C": "self-limited growth, with solid C favoured", "225 to 350 °C": "self-limited growth", "375 to 650 °C": "unlimited growth, with solid C favoured"}, "°C": [100, 150, 200, 250, 300, 350, 400], "Ir in a cycle": [0.033, 0.06, 2.3, 6.9, 11, 18, 37], "Ir from the precursor alone, with no sink for its carbon": [0.0091, 0.0076, 0.072, 0.11, 0.45, 3.7, 28], "Ir from the precursor alone, if its residues can form solids, and its carbon graphite, with no barrier": [0.0091, 0.008, 0.12, 1.4, 6.5, 52, 450], "atoms a nm² in a cycle with longer doses of Ir(Me-amd)(CO)2": {"200 °C": {"times as long": [1, 10, 100], "Ir": [2.3, 8.0, 24]}, "325 °C": {"times as long": [1, 10, 100], "Ir": [15, 25, 120]}, "350 °C": {"times as long": [1, 10, 100], "Ir": [18, 43, 290]}}, "still_changing_in_the_last_cycle": "175 °C", "earlier_cycles_that_did_grow_where_the_last_doesn't,_if_ten_or_more": {"150 °C": 22, "175 °C": 14}, "C left in broken ligands by its first dose": [8.1, 9.5, 15, 13, 7.8, 12, 8.5], "at_175_°C_where_the_cycles_give_no_growth": {"left_on_each_nm2": {"O*": 12, "CN*": 7.6, "N*": 0.14}, "most_limiting_step": "Ir(Me-amd)(CO)2* → Ir(CH3NC(CH3)NCH2)(CO)2* + H*, in the dose and purge of Ir(Me-amd)(CO)2. Its barrier on the bare face is 0.40 eV. Made ten times faster both ways, it raises the growth a few cycles later from 0.076 to 0.42, the most of 18 tried that pile up no residue. Over the last 20 of 200 more cycles the mean growth is 0.4 with that haste, and 0.027 without."}}, "optB88-vdW": {"outcomes": {"50 °C": "no growth of Ir, with solid IrO2 favoured", "75 °C": "self-limited growth, with solid C favoured", "100 to 175 °C": "no growth of Ir, with solid IrO2 favoured", "200 °C": "self-limited growth, with solid C favoured", "225 to 250 °C": "growth, with solid C favoured; the deposit rises steeply with a longer dose of Ir(Me-amd)(CO)2, to several layers", "275 °C": "growth; the deposit rises steeply with a longer dose of Ir(Me-amd)(CO)2, to several layers", "300 to 650 °C": "unlimited growth, with solid C favoured"}, "°C": [100, 150, 200, 250, 300, 350, 400], "Ir in a cycle": [0.058, 0.065, 3.6, 14, 64, 170, 410], "Ir from the precursor alone, with no sink for its carbon": [0.03, 0.064, 0.26, 1.4, 19, 120, 400], "Ir from the precursor alone, if its residues can form solids, and its carbon graphite, with no barrier": [0.03, 0.079, 0.9, 8.7, 76, 370, 1100], "atoms a nm² in a cycle with longer doses of Ir(Me-amd)(CO)2": {"200 °C": {"times as long": [1, 10, 100], "Ir": [3.6, 12, 62]}, "225 °C": {"times as long": [1, 10, 100], "Ir": [7.2, 29, 170]}, "250 °C": {"times as long": [1, 10, 100], "Ir": [14, 74, 330]}, "275 °C": {"times as long": [1, 10, 100], "Ir": [30, 180, 690]}}, "still_changing_in_the_last_cycle": "75 to 175 °C", "earlier_cycles_that_did_grow_where_the_last_doesn't,_if_ten_or_more": {"100 °C": 43, "125 °C": 32, "150 °C": 25, "175 °C": 40}, "C left in broken ligands by its first dose": [7.2, 12, 13, 9.6, 10, 10, 5.7], "at_50_°C_where_the_cycles_give_no_growth": {"left_on_each_nm2": {"O*": 10, "CH3C(N)NC*": 4.5, "CN*": 0.34}, "most_limiting_step": "CH3NC(CH3)NCH2* → CH3NC(CH3)NCH2(g), in the dose and purge of Ir(Me-amd)(CO)2. Its barrier on the bare face is 3.23 eV. Made ten times faster both ways, it raises the growth a few cycles later from 0.095 to 0.31, the most of 11 tried that pile up no residue. Over the last 20 of 200 more cycles the mean growth is 0.3 with that haste, and 0.091 without."}}, "RPBE": {"outcomes": {"50 to 100 °C": "no growth of Ir", "125 to 650 °C": "etching"}, "°C": [100, 150, 200, 250, 300, 350, 400], "Ir in a cycle": [0.074, -1.9, -8.4, -25, -61, -120, -210], "Ir from the precursor alone, with no sink for its carbon": [0, 0.019, 0.15, 0.12, 0.051, 0.049, 0.048], "Ir from the precursor alone, if its residues can form solids, and its carbon graphite, with no barrier": [0, 0.019, 0.22, 0.42, 1.0, 0.14, 0.14], "still_changing_in_the_last_cycle": "100 to 125 °C", "earlier_cycles_that_did_grow_where_the_last_doesn't,_if_ten_or_more": {"100 °C": 12}, "C left in broken ligands by its first dose": [0.17, 0.79, 1.4, 1.4, 1.7, 1.2, 0.97], "at_100_°C_where_the_cycles_give_no_growth": {"left_on_each_nm2": {"O*": 7.4, "CNH*": 1.3, "CO*": 1.0, "CN*": 0.23}, "most_limiting_step": "Ir(Me-amd)(CO)2* → Ir(CO)2* + Me-amd*, in the dose and purge of Ir(Me-amd)(CO)2. Its barrier on the bare face is 0.81 eV. Made ten times faster both ways, it raises the growth a few cycles later from 0.069 to 0.48, the most of 27 tried that pile up no residue. Over the last 20 of 200 more cycles the mean growth is 0.35 with that haste, and -0.045 without."}}, "rev-vdW-DF2, if every adsorbate crowds every other": {"50 to 125 °C": "no growth of Ir, with solid IrO2 favoured", "150 to 225 °C": "no growth of Ir, with solid C favoured", "250 °C": "no growth of Ir, with solid IrO2 favoured", "275 °C": "no growth of Ir, with solid C favoured", "300 °C": "no growth of Ir, with solid IrO2 favoured", "325 °C": "etching, with solid IrO2 favoured", "350 to 650 °C": "unlimited growth, with solid C favoured"}}, "one_simulated_cycle": {"about": "Cycle 15 of rev-vdW-DF2's simulation at 275 °C, on each nm². Only the largest amounts are given.", "doses": [{"dose": "Ir(Me-amd)(CO)2", "gases_given_off_less_taken_up": {"CO(g)": 29, "H2(g)": 23, "Ir(Me-amd)(CO)2(g)": -16, "CH3CN(g)": 8.6, "HCN(g)": 8.4, "CH3NC(CH3)NCH2(g)": 6.9, "CO2(g)": 5.4}, "left_after_its_purge": {"C*": 1.8, "CH*": 1.6, "CN*": 1.0, "CHCNCH*": 0.54, "CNH*": 0.14}}, {"dose": "H2O2", "gases_given_off_less_taken_up": {"H2O(g)": 28, "H2O2(g)": -26, "CO2(g)": 5.3, "O2(g)": 1.9, "HCN(g)": 0.032, "CH3CN(g)": 0.018, "NO(g)": 0.0063}, "left_after_its_purge": {"O*": 10, "CN*": 0.93, "N*": 0.54, "NO*": 0.24}}]}, "simulated_window_up_to_400_°C": {"rev-vdW-DF2": "225 to 300 °C", "r²SCAN+rVV10": "225 to 350 °C", "optB88-vdW": "none", "RPBE": "none", "agreement": "The functionals disagree on whether there is one.", "rev-vdW-DF2, if every adsorbate crowds every other": "none", "rev-vdW-DF2, if the steps whose tops weren't found have no barrier": "225 to 300 °C", "what the precursor's own deposition leaves of each window if its carbon can also become graphite with no barrier": {"rev-vdW-DF2": "none", "r²SCAN+rVV10": "225 to 250 °C"}, "caveat": "Within rev-vdW-DF2's window, a long dose of the precursor by itself favours solid C. It might go on decomposing on that solid, which the model can't show, so a real window may end far lower.", "solids_within_a_cycle": "At 275 °C rev-vdW-DF2 favours solid C after Ir(Me-amd)(CO)2, by 0.90 eV an atom; and IrO2 after H2O2, by 0.47 eV an atom. The model keeps such atoms on top, for another dose to remove, so a real film may be less pure, or that solid.", "self-limited growth, without the window's other conditions": {"rev-vdW-DF2": "200 to 300 °C", "r²SCAN+rVV10": "200 to 350 °C", "optB88-vdW": "75 and 200 °C", "RPBE": "none"}}}